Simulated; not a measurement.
{"material": "LaC₂ on InAlAs₂(110)", "family": "metallic compounds on III–V and II–VI semiconductors", "design": {"semiconductor": "InAlAs2", "face": "(110)", "contact": "LaC2"}, "name": "LaC₂ on InAlAs₂(110)", "semiconductor": "InAlAs2", "semiconductor_face": "(110)", "contact": "LaC2", "contact_structure": "relaxed from COD 4124622", "contact_space_group": "I4/mmm", "spin": "none, so any magnetic order is left out", "terminating_element": null, "segregated_element": null, "method": "Periodic cells of alternating semiconductor and contact, each with two interfaces and its own orientation of the contact, which takes the strain. The learned potential PET-MAD chose each cell's endings and arrangement. Our DFT code then relaxed all but the semiconductor's middle in r²SCAN (PAW, 480 eV). A barrier joins r²SCAN's Fermi level to the bulk's HSE06 band edges through the electrostatic potential in that middle, with spin–orbit coupling in the valence edge. It and the interface energy are means of the cell's two interfaces. The interface energy is against the bulk semiconductor and the strained contact, whose strain energy is the learned potential's, at the chemical potentials given, which are in the middle of any range that is left free, and against the pure element for any added atoms. That with no reservoir has each cell at the potentials that favour it least, of those that the two crystals allow with the difference between the two mixed elements held as given. A relaxation has settled once its forces are under 0.12 eV/Å and the next step promises under 0.03 eV, or once they are under 0.35 eV/Å and two steps have gained under 0.03 eV.", "check_against_measurements": {"summary": "This method failed its comparison with measurements on such contacts. Against 47 published barriers of cleanly laid contacts on III–V crystals, nearly all pure metals and two on an antimony-covered face, it was 0.30 eV off (root mean square), and 0.19 eV too low on average. The difference between two contacts on one crystal was 0.22 eV off, which is worse than the 0.17 eV of predicting none, though the difference between two semiconductors under one metal did beat that. These compounds, the ordered alloys and interface energies are unchecked. So these values are this method's, and aren't known to be a real contact's.", "properties": {}}, "notes": ["arsenic's chemical potential is against its layers as r²SCAN relaxed them, which lie much further apart than in grey arsenic", "every interface is clean and at 0 K; the search lets the outer 3 to 4 Å of each crystal mix, which for a reactive metal can take up most or all of the contact, as that may be only 11 Å thick", "the search is short and can miss the lowest arrangement, and the barriers have no image lowering or band bending", "the k-mesh is shifted to leave out the zone's centre, so states at a band's very edge aren't sampled; a negative barrier means that the Fermi level lies in the band, and its size is rough", "VASP supplied the band edges' small steps from the k-mesh to the true extrema, and the spin–orbit shift", "the two mixed elements' chemical potentials differ as the energies of formation of InAs and AlAs do, or as nearly as the contact allows", "InAlAs₂ is an ordered crystal, which stands for the alloy with equal parts"], "caution": "Some of these results are doubtful; see the notes after them.", "electron_barrier_eV": 0.5, "hole_barrier_eV": 0.86, "hse06_band_gap_eV": 1.36, "interface_energy_J_per_m2": 0.08, "interface_energy_with_no_reservoir_J_per_m2": 0.37, "values_are": "means over the cells", "cells_without_a_result": 0, "barrier_standard_error_eV": 0.07, "barrier_standard_error_is": "from the 0.14 eV by which such a contact's cells usually scatter", "chemical_potentials_against_the_elements_eV": {"In": -0.37, "Al": -0.85, "As": -0.37, "La": -0.6, "C": -0.3}, "cells": [{"contact_face": "(112)", "contact_strains_percent": [5.5, -3.7], "area_angstrom2": 49.0, "formula": "C23Al11As24In12La14", "electron_barrier_eV": 0.65, "hole_barrier_eV": 0.71, "interface_energy_J_per_m2": -0.04, "rough_electron_barriers_at_the_semiconductors_upper_and_lower_faces_from_the_field_in_its_middle_eV": [0.71, 0.6], "k_mesh": [4, 4, 1], "largest_force_eV_per_angstrom": 0.102, "relaxation_settled": true, "thickest_mixed_layer_angstrom": 0.1, "contact_atoms": 37, "contact_atoms_over_3.6_angstrom_from_the_semiconductors": 27, "structure_from_the_learned_potential": {"lattice_angstrom": [[4.156, 5.901, 0.0], [-4.156, 5.901, 0.0], [2.391, -0.497, 38.626]], "species": ["C", "La", "La", "C", "C", "C", "C", "C", "C", "La", "La", "C", "La", "As", "As", "Al", "As", "As", "In", "In", "Al", "Al", "As", "As", "As", "As", "In", "In", "Al", "As", "Al", "As", "As", "As", "In", "In", "Al", "As", "Al", "As", "As", "As", "In", "In", "Al", "As", "Al", "As", "As", "As", "In", "In", "Al", "As", "Al", "As", "In", "As", "As", "La", "In", "La", "C", "La", "C", "C", "C", "C", "La", "La", "C", "C", "C", "C", "La", "La", "C", "C", "C", "C", "La", "La", "C", "C"], "cartesian_positions_angstrom": [[2.796, 7.878, -16.566], [2.23, 5.158, -16.145], [-1.846, 4.728, -16.063], [-1.766, 8.533, -16.1], [-1.84, 7.26, -16.087], [1.867, 7.938, -15.66], [0.173, 4.325, -14.278], [0.002, 10.842, -14.256], [0.146, 5.595, -14.203], [0.164, 1.805, -14.239], [0.058, 8.12, -13.864], [-0.032, 11.024, -13.001], [1.258, 4.833, -11.876], [2.357, 7.66, -11.796], [-2.029, 7.604, -11.712], [-3.985, 6.185, -11.304], [-0.052, 10.506, -9.4], [0.002, 4.591, -9.283], [2.085, 8.9, -9.465], [-2.123, 8.768, -9.275], [-0.032, 11.808, -7.276], [0.049, 5.888, -7.237], [2.07, 7.3, -7.341], [-2.054, 7.186, -7.244], [0.0, 10.455, -5.194], [0.0, 4.554, -5.194], [2.078, 2.951, -5.194], [2.078, 8.852, -5.194], [4.156, 5.901, -3.117], [-2.078, 7.249, -3.117], [0.0, 5.901, -3.117], [2.078, 7.249, -3.117], [0.0, 10.455, -1.039], [0.0, 4.554, -1.039], [2.078, 2.951, -1.039], [2.078, 8.852, -1.039], [4.156, 5.901, 1.039], [-2.078, 7.249, 1.039], [0.0, 5.901, 1.039], [2.078, 7.249, 1.039], [0.0, 10.455, 3.117], [0.0, 4.554, 3.117], [2.078, 2.951, 3.117], [2.078, 8.852, 3.117], [4.156, 5.901, 5.194], [-2.078, 7.249, 5.194], [0.0, 5.901, 5.194], [2.078, 7.249, 5.194], [0.023, 4.534, 7.235], [-0.022, 10.425, 7.262], [2.076, 8.886, 7.212], [-2.081, 8.779, 7.383], [-0.068, 5.909, 9.248], [2.088, 7.22, 9.238], [0.052, 11.733, 9.336], [-2.11, 7.302, 9.607], [-1.536, 3.028, 11.134], [0.355, 4.761, 11.349], [0.144, 10.476, 11.502], [-0.213, 7.529, 12.227], [0.522, 1.362, 12.377], [1.882, 4.272, 13.91], [-2.054, 7.418, 13.993], [-2.196, 4.696, 13.993], [1.582, 8.053, 14.272], [1.532, 6.784, 14.321], [-0.052, 10.483, 15.607], [-0.03, 4.334, 15.642], [-0.583, 7.427, 16.032], [-0.515, 1.512, 15.956], [-0.966, 10.33, 16.492], [-0.95, 4.483, 16.524], [1.731, 7.421, 17.748], [-2.556, 7.411, 17.813], [-2.958, 4.496, 18.21], [1.208, 4.422, 18.209], [0.831, 7.409, 18.656], [0.665, 1.502, 18.691], [-0.791, 10.386, 19.927], [-0.763, 4.422, 19.936], [2.895, 7.415, 20.464], [-1.187, 7.396, 20.381], [2.43, 4.441, 20.805], [-1.696, 4.446, 20.809]]}, "structure_relaxed_in_r2scan": {"lattice_angstrom": [[4.156, 5.901, 0.0], [-4.156, 5.901, 0.0], [2.365, -0.459, 38.623]], "species": ["C", "La", "La", "C", "C", "C", "C", "C", "C", "La", "La", "C", "La", "As", "As", "Al", "As", "As", "In", "In", "Al", "Al", "As", "As", "As", "As", "In", "In", "Al", "As", "Al", "As", "As", "As", "In", "In", "Al", "As", "Al", "As", "As", "As", "In", "In", "Al", "As", "Al", "As", "As", "As", "In", "In", "Al", "As", "Al", "As", "In", "As", "As", "La", "In", "La", "C", "La", "C", "C", "C", "C", "La", "La", "C", "C", "C", "C", "La", "La", "C", "C", "C", "C", "La", "La", "C", "C"], "cartesian_positions_angstrom": [[2.805, 7.824, -16.568], [2.231, 5.108, -16.137], [-1.831, 4.738, -16.039], [-1.8, 8.517, -16.108], [-1.837, 7.236, -16.08], [1.827, 7.917, -15.713], [0.175, 4.309, -14.312], [0.027, 10.829, -14.24], [0.086, 5.587, -14.21], [0.171, 1.836, -14.29], [-0.008, 8.061, -13.946], [-0.015, 11.04, -12.999], [1.189, 4.867, -11.918], [2.352, 7.661, -11.795], [-2.011, 7.591, -11.676], [-3.991, 6.199, -11.294], [-0.029, 10.518, -9.383], [-0.009, 4.581, -9.271], [2.086, 8.881, -9.466], [-2.106, 8.786, -9.283], [-0.024, 11.812, -7.272], [0.047, 5.884, -7.242], [2.071, 7.294, -7.328], [-2.053, 7.2, -7.242], [0.0, 10.455, -5.194], [0.0, 4.554, -5.194], [2.078, 2.951, -5.194], [2.078, 8.852, -5.194], [4.156, 5.901, -3.117], [-2.078, 7.249, -3.117], [0.0, 5.901, -3.117], [2.078, 7.249, -3.117], [0.0, 10.455, -1.039], [0.0, 4.554, -1.039], [2.078, 2.951, -1.039], [2.078, 8.852, -1.039], [4.156, 5.901, 1.039], [-2.078, 7.249, 1.039], [0.0, 5.901, 1.039], [2.078, 7.249, 1.039], [0.0, 10.455, 3.117], [0.0, 4.554, 3.117], [2.078, 2.951, 3.117], [2.078, 8.852, 3.117], [4.156, 5.901, 5.194], [-2.078, 7.249, 5.194], [0.0, 5.901, 5.194], [2.078, 7.249, 5.194], [0.03, 4.528, 7.221], [-0.028, 10.427, 7.253], [2.078, 8.894, 7.207], [-2.077, 8.764, 7.399], [-0.05, 5.896, 9.246], [2.092, 7.214, 9.203], [0.057, 11.738, 9.336], [-2.102, 7.29, 9.609], [-1.575, 3.048, 11.101], [0.334, 4.734, 11.341], [0.124, 10.506, 11.512], [-0.188, 7.506, 12.247], [0.492, 1.382, 12.387], [1.892, 4.254, 13.926], [-2.044, 7.408, 13.979], [-2.17, 4.666, 13.996], [1.618, 8.039, 14.265], [1.535, 6.764, 14.336], [-0.038, 10.458, 15.618], [-0.022, 4.311, 15.666], [-0.602, 7.425, 16.049], [-0.528, 1.494, 15.976], [-0.951, 10.29, 16.507], [-0.935, 4.559, 16.538], [1.723, 7.418, 17.755], [-2.528, 7.414, 17.845], [-2.952, 4.547, 18.191], [1.216, 4.38, 18.186], [0.833, 7.426, 18.667], [0.654, 1.507, 18.69], [-0.797, 10.428, 19.92], [-0.776, 4.392, 19.938], [2.922, 7.426, 20.453], [-1.208, 7.384, 20.404], [2.414, 4.473, 20.78], [-1.728, 4.449, 20.786]]}}, {"contact_face": "(110)", "contact_strains_percent": [5.5, -5.2], "area_angstrom2": 73.6, "formula": "C35Al17As36In18La23", "electron_barrier_eV": 0.55, "hole_barrier_eV": 0.81, "interface_energy_J_per_m2": -0.27, "rough_electron_barriers_at_the_semiconductors_upper_and_lower_faces_from_the_field_in_its_middle_eV": [0.63, 0.47], "k_mesh": [4, 2, 1], "largest_force_eV_per_angstrom": 0.103, "relaxation_settled": true, "thickest_mixed_layer_angstrom": 2.2, "contact_atoms": 58, "contact_atoms_over_3.6_angstrom_from_the_semiconductors": 42, "structure_from_the_learned_potential": {"lattice_angstrom": [[0.0, 5.901, 0.0], [-12.467, 0.0, 0.0], [4.164, -0.977, 40.596]], "species": ["C", "C", "C", "C", "C", "La", "C", "La", "La", "La", "C", "C", "C", "La", "C", "C", "C", "La", "C", "C", "C", "La", "La", "C", "As", "La", "As", "As", "Al", "Al", "In", "As", "As", "As", "In", "In", "Al", "Al", "Al", "As", "As", "As", "As", "As", "As", "In", "In", "In", "Al", "As", "Al", "As", "Al", "As", "As", "As", "As", "In", "In", "In", "Al", "As", "Al", "As", "Al", "As", "As", "As", "As", "In", "In", "In", "Al", "As", "Al", "As", "Al", "As", "As", "As", "As", "In", "In", "In", "Al", "Al", "Al", "As", "As", "As", "In", "As", "As", "In", "La", "La", "In", "La", "La", "As", "C", "C", "C", "La", "La", "C", "C", "La", "La", "La", "C", "C", "La", "C", "C", "C", "C", "La", "La", "La", "La", "C", "C", "C", "C", "C", "C", "C", "C"], "cartesian_positions_angstrom": [[-7.256, 5.743, -17.938], [-4.273, 2.833, -17.681], [-11.057, 2.765, -17.426], [-9.771, 2.747, -17.374], [-0.479, 5.756, -17.227], [-1.19, 2.818, -17.379], [-1.771, 5.794, -17.18], [-10.356, 5.687, -17.368], [-7.184, 2.778, -17.178], [-4.35, 5.77, -17.264], [-7.226, 5.752, -16.663], [-4.25, 2.71, -16.412], [-0.509, 2.887, -14.779], [-10.42, 2.588, -14.624], [-1.737, 3.132, -14.622], [-7.865, 2.781, -14.58], [-4.259, 5.643, -14.605], [-1.299, 5.851, -14.473], [-11.143, 5.619, -14.461], [-6.632, 2.954, -14.376], [-9.856, 5.559, -14.456], [-7.226, 5.693, -14.123], [-4.143, 2.678, -13.802], [-4.191, 5.426, -13.349], [-1.886, 1.203, -11.75], [-10.954, 5.277, -11.718], [-10.031, 2.163, -11.596], [-5.937, 1.446, -11.538], [-3.948, 5.876, -11.382], [-8.135, 0.61, -11.07], [-1.997, 2.74, -9.565], [-8.395, 4.74, -9.325], [-4.058, 4.442, -9.4], [-0.098, 4.576, -9.34], [-6.28, 3.064, -9.422], [-10.496, 3.019, -9.126], [-4.128, 5.87, -7.318], [-0.066, 5.854, -7.257], [-8.256, 5.969, -7.202], [-6.199, 1.404, -7.331], [-2.084, 1.35, -7.318], [-10.401, 1.285, -7.225], [-8.311, 4.554, -5.194], [-4.156, 4.554, -5.194], [0.0, 4.554, -5.194], [-10.389, 2.951, -5.194], [-6.233, 2.951, -5.194], [-2.078, 2.951, -5.194], [-8.311, 0.0, -3.117], [-10.389, 1.348, -3.117], [-4.156, 0.0, -3.117], [-6.233, 1.348, -3.117], [0.0, 0.0, -3.117], [-2.078, 1.348, -3.117], [-8.311, 4.554, -1.039], [-4.156, 4.554, -1.039], [0.0, 4.554, -1.039], [-10.389, 2.951, -1.039], [-6.233, 2.951, -1.039], [-2.078, 2.951, -1.039], [-8.311, 0.0, 1.039], [-10.389, 1.348, 1.039], [-4.156, 0.0, 1.039], [-6.233, 1.348, 1.039], [0.0, 0.0, 1.039], [-2.078, 1.348, 1.039], [-8.311, 4.554, 3.117], [-4.156, 4.554, 3.117], [0.0, 4.554, 3.117], [-10.389, 2.951, 3.117], [-6.233, 2.951, 3.117], [-2.078, 2.951, 3.117], [-8.311, 0.0, 5.194], [-10.389, 1.348, 5.194], [-4.156, 0.0, 5.194], [-6.233, 1.348, 5.194], [0.0, 0.0, 5.194], [-2.078, 1.348, 5.194], [-8.324, 4.484, 7.212], [-4.146, 4.503, 7.233], [-0.008, 4.557, 7.252], [-10.439, 2.908, 7.314], [-6.226, 2.894, 7.344], [-2.049, 2.904, 7.321], [-8.276, 5.904, 9.173], [-4.181, 5.911, 9.22], [-0.018, 5.747, 9.407], [-10.422, 1.362, 9.481], [-6.239, 1.412, 9.546], [-2.061, 1.375, 9.495], [-11.08, 3.544, 11.227], [-8.476, 4.704, 11.337], [-3.987, 4.754, 11.403], [-1.451, 3.649, 11.226], [-8.34, 1.774, 11.935], [-4.109, 1.811, 12.045], [-6.298, 4.721, 13.077], [-0.115, 1.88, 13.986], [-9.636, 4.76, 14.233], [-0.126, 4.859, 14.37], [-10.009, 1.789, 14.392], [-8.741, 1.777, 14.628], [-3.608, 1.473, 14.47], [-3.145, 4.956, 14.464], [-6.105, 1.758, 14.984], [-0.019, 1.894, 16.535], [-9.435, 4.76, 16.753], [-9.494, 1.821, 17.391], [-3.046, 1.868, 17.005], [0.048, 4.806, 17.384], [-2.566, 4.797, 17.227], [-3.855, 4.773, 17.25], [-6.437, 4.754, 17.699], [-6.944, 1.823, 17.649], [-5.648, 1.841, 17.591], [0.054, 1.847, 17.806], [-9.447, 4.773, 18.033], [-9.406, 4.78, 20.605], [-0.22, 1.844, 20.338], [-3.188, 4.775, 20.025], [-6.162, 1.804, 20.379], [-6.919, 4.755, 20.457], [-10.062, 1.842, 20.388], [-0.706, 4.783, 20.26], [-3.161, 1.815, 20.856], [-5.638, 4.754, 20.359], [-8.783, 1.822, 20.41], [-11.919, 4.798, 20.452], [-3.105, 1.812, 19.586]]}, "structure_relaxed_in_r2scan": {"lattice_angstrom": [[0.0, 5.901, 0.0], [-12.467, 0.0, 0.0], [4.14, -0.924, 40.636]], "species": ["C", "C", "C", "C", "C", "La", "C", "La", "La", "La", "C", "C", "C", "La", "C", "C", "C", "La", "C", "C", "C", "La", "La", "C", "As", "La", "As", "As", "Al", "Al", "In", "As", "As", "As", "In", "In", "Al", "Al", "Al", "As", "As", "As", "As", "As", "As", "In", "In", "In", "Al", "As", "Al", "As", "Al", "As", "As", "As", "As", "In", "In", "In", "Al", "As", "Al", "As", "Al", "As", "As", "As", "As", "In", "In", "In", "Al", "As", "Al", "As", "Al", "As", "As", "As", "As", "In", "In", "In", "Al", "Al", "Al", "As", "As", "As", "In", "As", "As", "In", "La", "La", "In", "La", "La", "As", "C", "C", "C", "La", "La", "C", "C", "La", "La", "La", "C", "C", "La", "C", "C", "C", "C", "La", "La", "La", "La", "C", "C", "C", "C", "C", "C", "C", "C"], "cartesian_positions_angstrom": [[-7.249, 5.696, -17.934], [-4.333, 2.741, -17.682], [-11.103, 2.726, -17.478], [-9.804, 2.678, -17.41], [-0.471, 5.745, -17.327], [-1.179, 2.796, -17.431], [-1.77, 5.775, -17.253], [-10.397, 5.649, -17.395], [-7.212, 2.732, -17.18], [-4.39, 5.683, -17.135], [-7.273, 5.707, -16.656], [-4.339, 2.646, -16.408], [-0.486, 2.922, -14.714], [-10.42, 2.567, -14.713], [-1.749, 3.077, -14.719], [-7.865, 2.709, -14.512], [-4.255, 5.609, -14.456], [-1.247, 5.816, -14.604], [-11.146, 5.649, -14.544], [-6.657, 3.017, -14.309], [-9.844, 5.55, -14.503], [-7.258, 5.679, -14.121], [-4.132, 2.655, -13.846], [-4.165, 5.4, -13.207], [-1.862, 1.196, -11.735], [-11.126, 5.318, -11.822], [-10.038, 2.132, -11.586], [-5.962, 1.46, -11.517], [-3.947, 5.92, -11.282], [-8.168, 0.683, -10.994], [-1.974, 2.734, -9.571], [-8.387, 4.728, -9.352], [-4.051, 4.429, -9.345], [-0.11, 4.588, -9.322], [-6.276, 3.063, -9.416], [-10.498, 3.043, -9.155], [-4.126, 5.874, -7.304], [-0.055, 5.866, -7.258], [-8.268, 5.961, -7.226], [-6.204, 1.402, -7.322], [-2.083, 1.357, -7.307], [-10.4, 1.309, -7.24], [-8.311, 4.554, -5.194], [-4.156, 4.554, -5.194], [0.0, 4.554, -5.194], [-10.389, 2.951, -5.194], [-6.233, 2.951, -5.194], [-2.078, 2.951, -5.194], [-8.311, 0.0, -3.117], [-10.389, 1.348, -3.117], [-4.156, 0.0, -3.117], [-6.233, 1.348, -3.117], [0.0, 0.0, -3.117], [-2.078, 1.348, -3.117], [-8.311, 4.554, -1.039], [-4.156, 4.554, -1.039], [0.0, 4.554, -1.039], [-10.389, 2.951, -1.039], [-6.233, 2.951, -1.039], [-2.078, 2.951, -1.039], [-8.311, 0.0, 1.039], [-10.389, 1.348, 1.039], [-4.156, 0.0, 1.039], [-6.233, 1.348, 1.039], [0.0, 0.0, 1.039], [-2.078, 1.348, 1.039], [-8.311, 4.554, 3.117], [-4.156, 4.554, 3.117], [0.0, 4.554, 3.117], [-10.389, 2.951, 3.117], [-6.233, 2.951, 3.117], [-2.078, 2.951, 3.117], [-8.311, 0.0, 5.194], [-10.389, 1.348, 5.194], [-4.156, 0.0, 5.194], [-6.233, 1.348, 5.194], [0.0, 0.0, 5.194], [-2.078, 1.348, 5.194], [-8.304, 4.467, 7.187], [-4.15, 4.484, 7.219], [-0.016, 4.548, 7.256], [-10.432, 2.919, 7.298], [-6.215, 2.879, 7.349], [-2.056, 2.878, 7.352], [-8.238, 5.883, 9.145], [-4.144, 5.88, 9.219], [-0.024, 5.812, 9.387], [-10.377, 1.358, 9.435], [-6.205, 1.406, 9.534], [-2.071, 1.375, 9.52], [-11.07, 3.583, 11.115], [-8.481, 4.741, 11.347], [-4.031, 4.855, 11.491], [-1.345, 4.074, 11.498], [-8.327, 1.82, 11.868], [-3.976, 1.925, 12.012], [-6.334, 4.674, 13.103], [-0.128, 1.94, 13.945], [-9.624, 4.794, 14.255], [-0.159, 4.943, 14.065], [-9.97, 1.846, 14.274], [-8.716, 1.808, 14.58], [-3.529, 1.557, 14.466], [-3.21, 5.039, 14.54], [-6.099, 1.771, 15.034], [0.016, 1.991, 16.491], [-9.451, 4.796, 16.743], [-9.443, 1.858, 17.438], [-3.036, 1.939, 17.087], [0.038, 4.839, 17.178], [-2.604, 4.848, 17.211], [-3.897, 4.826, 17.355], [-6.474, 4.776, 17.738], [-6.915, 1.861, 17.673], [-5.602, 1.899, 17.614], [0.043, 1.854, 17.756], [-9.517, 4.813, 18.03], [-9.557, 4.809, 20.547], [-0.224, 1.838, 20.366], [-3.082, 4.779, 20.103], [-6.191, 1.81, 20.395], [-6.966, 4.761, 20.452], [-10.06, 1.874, 20.419], [-0.13, 4.796, 19.681], [-3.101, 1.804, 20.921], [-5.664, 4.752, 20.385], [-8.775, 1.838, 20.409], [-12.679, 4.784, 20.959], [-3.022, 1.789, 19.647]]}}, {"contact_face": "(112)", "contact_strains_percent": [5.9, -4.0], "area_angstrom2": 98.1, "formula": "C49Al25As51In24La29", "electron_barrier_eV": 0.47, "hole_barrier_eV": 0.89, "interface_energy_J_per_m2": 0.24, "rough_electron_barriers_at_the_semiconductors_upper_and_lower_faces_from_the_field_in_its_middle_eV": [0.69, 0.26], "k_mesh": [4, 2, 1], "largest_force_eV_per_angstrom": 0.11, "relaxation_settled": true, "thickest_mixed_layer_angstrom": 1.5, "contact_atoms": 78, "contact_atoms_over_3.6_angstrom_from_the_semiconductors": 53, "structure_from_the_learned_potential": {"lattice_angstrom": [[4.156, 5.901, 0.0], [-12.467, 5.901, 0.0], [-1.74, 4.372, 40.644]], "species": ["C", "C", "C", "La", "La", "La", "La", "C", "C", "C", "C", "C", "C", "C", "C", "La", "La", "La", "La", "As", "C", "C", "C", "La", "As", "As", "As", "Al", "Al", "Al", "As", "As", "In", "In", "As", "As", "In", "In", "Al", "Al", "Al", "Al", "As", "As", "As", "As", "As", "As", "As", "As", "In", "In", "In", "In", "Al", "As", "Al", "As", "Al", "As", "Al", "As", "As", "As", "As", "As", "In", "In", "In", "In", "Al", "As", "Al", "As", "Al", "As", "Al", "As", "As", "As", "As", "As", "In", "In", "In", "In", "Al", "As", "Al", "As", "Al", "As", "Al", "As", "As", "As", "As", "As", "In", "In", "In", "In", "Al", "As", "Al", "Al", "As", "Al", "As", "As", "In", "As", "In", "As", "As", "In", "In", "As", "Al", "Al", "As", "As", "La", "As", "La", "La", "La", "C", "C", "C", "C", "La", "C", "C", "C", "La", "La", "La", "C", "C", "C", "C", "C", "C", "C", "C", "La", "La", "La", "La", "C", "C", "C", "C", "C", "C", "C", "C", "La", "La", "La", "La", "C", "C", "C", "C", "C", "C", "C", "C", "La", "La", "La", "La", "C", "C", "C", "C"], "cartesian_positions_angstrom": [[-3.543, 4.962, -16.103], [-4.86, 10.312, -16.176], [-10.043, 8.793, -16.141], [-7.355, 9.105, -15.82], [-0.074, 1.8, -15.764], [-6.288, 4.739, -15.764], [-1.071, 6.276, -15.595], [1.422, 7.318, -16.013], [-9.851, 7.801, -15.33], [-3.724, 5.89, -15.211], [1.642, 6.333, -15.219], [-4.655, 9.399, -15.291], [-7.926, 11.089, -14.243], [-0.526, 3.883, -13.954], [-5.79, 3.059, -13.985], [-3.115, 3.212, -13.91], [-9.565, 5.854, -13.785], [2.116, 4.28, -13.662], [-4.026, 7.725, -13.542], [-6.873, 6.879, -13.392], [-0.478, 4.658, -12.949], [-1.225, 8.049, -13.08], [-7.989, 11.293, -12.992], [-5.988, 4.515, -11.778], [-2.143, 1.278, -11.686], [-10.37, 7.758, -11.532], [-1.952, 7.28, -11.443], [-0.032, 5.761, -11.313], [-12.352, 6.202, -11.215], [-7.992, 7.051, -11.076], [-8.301, 4.614, -9.648], [-4.134, 4.627, -9.455], [-6.353, 8.722, -9.593], [-2.204, 2.813, -9.447], [-0.116, 4.451, -9.275], [-8.197, 10.612, -9.276], [-10.323, 9.059, -9.238], [-2.033, 8.86, -9.056], [-8.28, 5.88, -7.335], [-4.227, 5.846, -7.29], [-0.002, 5.858, -7.254], [-8.277, 11.885, -7.205], [-6.219, 7.291, -7.34], [-2.109, 1.334, -7.288], [-10.329, 7.286, -7.298], [-2.118, 7.138, -7.183], [-8.311, 4.554, -5.194], [-4.156, 4.554, -5.194], [-8.311, 10.455, -5.194], [0.0, 4.554, -5.194], [-6.233, 8.852, -5.194], [-6.233, 2.951, -5.194], [2.078, 2.951, -5.194], [-2.078, 2.951, -5.194], [-8.311, 5.901, -3.117], [-6.233, 7.249, -3.117], [-4.156, 5.901, -3.117], [-2.078, 7.249, -3.117], [4.156, 5.901, -3.117], [-10.389, 7.249, -3.117], [0.0, 5.901, -3.117], [-2.078, 1.348, -3.117], [-8.311, 4.554, -1.039], [-4.156, 4.554, -1.039], [-8.311, 10.455, -1.039], [0.0, 4.554, -1.039], [-6.233, 8.852, -1.039], [-6.233, 2.951, -1.039], [2.078, 2.951, -1.039], [-2.078, 2.951, -1.039], [-8.311, 5.901, 1.039], [-6.233, 7.249, 1.039], [-4.156, 5.901, 1.039], [-2.078, 7.249, 1.039], [4.156, 5.901, 1.039], [-10.389, 7.249, 1.039], [0.0, 5.901, 1.039], [-2.078, 1.348, 1.039], [-8.311, 4.554, 3.117], [-4.156, 4.554, 3.117], [-8.311, 10.455, 3.117], [0.0, 4.554, 3.117], [-6.233, 8.852, 3.117], [-6.233, 2.951, 3.117], [2.078, 2.951, 3.117], [-2.078, 2.951, 3.117], [-8.311, 5.901, 5.194], [-6.233, 7.249, 5.194], [-4.156, 5.901, 5.194], [-2.078, 7.249, 5.194], [4.156, 5.901, 5.194], [-10.389, 7.249, 5.194], [0.0, 5.901, 5.194], [-2.078, 1.348, 5.194], [-8.289, 10.438, 7.228], [-8.309, 4.518, 7.256], [-0.009, 4.619, 7.299], [-4.178, 4.54, 7.309], [-10.41, 8.921, 7.196], [-2.074, 2.987, 7.253], [-6.221, 8.808, 7.309], [-2.086, 8.795, 7.332], [-8.31, 11.834, 9.243], [-10.391, 7.252, 9.2], [-8.349, 5.866, 9.312], [0.033, 5.98, 9.397], [-2.039, 1.425, 9.353], [-4.173, 5.775, 9.476], [-6.227, 7.175, 9.395], [-2.133, 7.208, 9.466], [-10.425, 8.909, 11.161], [-8.251, 10.455, 11.259], [-1.876, 3.115, 11.367], [-8.45, 4.609, 11.444], [0.107, 4.806, 11.532], [-2.242, 8.895, 11.49], [-6.395, 8.567, 11.62], [-4.181, 4.515, 11.673], [-7.879, 6.556, 13.12], [-8.032, 11.812, 13.313], [-10.145, 7.479, 13.403], [-1.372, 1.708, 13.606], [-4.076, 2.381, 14.038], [-2.787, 8.009, 14.011], [1.74, 4.506, 14.185], [-5.064, 6.269, 14.436], [-5.568, 10.428, 14.42], [-8.185, 10.579, 14.873], [-7.471, 5.842, 14.912], [-4.094, 4.062, 15.972], [0.653, 6.723, 16.034], [-8.176, 8.26, 16.116], [0.549, 3.43, 16.167], [-5.35, 8.254, 16.22], [1.416, 2.521, 16.533], [-0.468, 0.797, 16.481], [-6.904, 3.937, 16.477], [-1.464, 5.069, 16.49], [-4.284, 4.948, 16.886], [-5.413, 9.291, 16.962], [1.102, 6.023, 17.0], [-10.438, 7.437, 17.167], [-2.047, 7.081, 18.137], [-7.261, 5.628, 18.415], [-8.343, 10.032, 18.248], [-1.158, 2.712, 18.368], [-3.794, 2.522, 18.445], [-4.822, 6.94, 18.567], [-9.967, 5.514, 18.681], [1.414, 4.011, 18.69], [-2.303, 8.063, 18.916], [-7.464, 6.629, 19.172], [-8.495, 11.038, 19.013], [-1.296, 3.779, 19.059], [-4.238, 4.489, 20.188], [-5.268, 8.953, 20.339], [-10.455, 7.426, 20.554], [0.935, 6.11, 20.309], [-1.743, 5.803, 20.696], [-6.902, 4.164, 20.734], [-7.963, 8.653, 20.748], [-0.689, 1.302, 20.712], [-4.421, 5.474, 20.991], [-5.473, 9.921, 21.156], [-10.685, 8.492, 21.22], [0.712, 7.129, 21.057], [-2.211, 7.738, 22.485], [-7.371, 6.128, 22.454], [-8.401, 10.64, 22.367], [-1.147, 3.289, 22.395], [-3.88, 3.179, 22.781], [-4.912, 7.494, 22.732], [-10.063, 5.9, 22.956], [1.306, 4.715, 22.782], [-2.372, 8.723, 23.293], [-7.626, 7.137, 23.202], [3.854, 5.75, 23.131], [-1.38, 4.328, 23.109]]}, "structure_relaxed_in_r2scan": {"lattice_angstrom": [[4.156, 5.901, 0.0], [-12.467, 5.901, 0.0], [-1.733, 4.377, 40.664]], "species": ["C", "C", "C", "La", "La", "La", "La", "C", "C", "C", "C", "C", "C", "C", "C", "La", "La", "La", "La", "As", "C", "C", "C", "La", "As", "As", "As", "Al", "Al", "Al", "As", "As", "In", "In", "As", "As", "In", "In", "Al", "Al", "Al", "Al", "As", "As", "As", "As", "As", "As", "As", "As", "In", "In", "In", "In", "Al", "As", "Al", "As", "Al", "As", "Al", "As", "As", "As", "As", "As", "In", "In", "In", "In", "Al", "As", "Al", "As", "Al", "As", "Al", "As", "As", "As", "As", "As", "In", "In", "In", "In", "Al", "As", "Al", "As", "Al", "As", "Al", "As", "As", "As", "As", "As", "In", "In", "In", "In", "Al", "As", "Al", "Al", "As", "Al", "As", "As", "In", "As", "In", "As", "As", "In", "In", "As", "Al", "Al", "As", "As", "La", "As", "La", "La", "La", "C", "C", "C", "C", "La", "C", "C", "C", "La", "La", "La", "C", "C", "C", "C", "C", "C", "C", "C", "La", "La", "La", "La", "C", "C", "C", "C", "C", "C", "C", "C", "La", "La", "La", "La", "C", "C", "C", "C", "C", "C", "C", "C", "La", "La", "La", "La", "C", "C", "C", "C"], "cartesian_positions_angstrom": [[-3.549, 4.965, -16.181], [-4.839, 10.302, -16.186], [-10.041, 8.795, -16.152], [-7.361, 9.124, -15.88], [-0.075, 1.777, -15.823], [-6.292, 4.713, -15.762], [-1.076, 6.231, -15.641], [1.417, 7.287, -16.082], [-9.844, 7.774, -15.371], [-3.745, 5.899, -15.288], [1.66, 6.294, -15.285], [-4.67, 9.372, -15.308], [-7.934, 11.154, -14.275], [-0.608, 3.917, -13.928], [-5.8, 3.042, -13.971], [-3.152, 3.071, -14.042], [-9.583, 5.872, -13.848], [2.115, 4.304, -13.731], [-4.02, 7.685, -13.607], [-6.886, 6.891, -13.351], [-0.469, 4.682, -12.933], [-1.224, 7.973, -13.117], [-8.009, 11.26, -13.011], [-5.923, 4.491, -11.83], [-2.149, 1.295, -11.646], [-10.382, 7.748, -11.523], [-1.992, 7.283, -11.39], [-0.05, 5.811, -11.318], [-12.369, 6.189, -11.236], [-8.009, 7.053, -11.093], [-8.311, 4.666, -9.661], [-4.131, 4.595, -9.425], [-6.367, 8.72, -9.594], [-2.186, 2.808, -9.43], [-0.117, 4.477, -9.268], [-8.215, 10.611, -9.276], [-10.344, 9.062, -9.249], [-2.064, 8.876, -9.073], [-8.271, 5.888, -7.342], [-4.214, 5.837, -7.297], [-0.005, 5.87, -7.256], [-8.274, 11.877, -7.212], [-6.208, 7.285, -7.321], [-2.099, 1.331, -7.267], [-10.327, 7.29, -7.296], [-2.121, 7.162, -7.19], [-8.311, 4.554, -5.194], [-4.156, 4.554, -5.194], [-8.311, 10.455, -5.194], [0.0, 4.554, -5.194], [-6.233, 8.852, -5.194], [-6.233, 2.951, -5.194], [2.078, 2.951, -5.194], [-2.078, 2.951, -5.194], [-8.311, 5.901, -3.117], [-6.233, 7.249, -3.117], [-4.156, 5.901, -3.117], [-2.078, 7.249, -3.117], [4.156, 5.901, -3.117], [-10.389, 7.249, -3.117], [0.0, 5.901, -3.117], [-2.078, 1.348, -3.117], [-8.311, 4.554, -1.039], [-4.156, 4.554, -1.039], [-8.311, 10.455, -1.039], [0.0, 4.554, -1.039], [-6.233, 8.852, -1.039], [-6.233, 2.951, -1.039], [2.078, 2.951, -1.039], [-2.078, 2.951, -1.039], [-8.311, 5.901, 1.039], [-6.233, 7.249, 1.039], [-4.156, 5.901, 1.039], [-2.078, 7.249, 1.039], [4.156, 5.901, 1.039], [-10.389, 7.249, 1.039], [0.0, 5.901, 1.039], [-2.078, 1.348, 1.039], [-8.311, 4.554, 3.117], [-4.156, 4.554, 3.117], [-8.311, 10.455, 3.117], [0.0, 4.554, 3.117], [-6.233, 8.852, 3.117], [-6.233, 2.951, 3.117], [2.078, 2.951, 3.117], [-2.078, 2.951, 3.117], [-8.311, 5.901, 5.194], [-6.233, 7.249, 5.194], [-4.156, 5.901, 5.194], [-2.078, 7.249, 5.194], [4.156, 5.901, 5.194], [-10.389, 7.249, 5.194], [0.0, 5.901, 5.194], [-2.078, 1.348, 5.194], [-8.288, 10.437, 7.229], [-8.305, 4.516, 7.25], [-0.005, 4.61, 7.286], [-4.172, 4.539, 7.298], [-10.406, 8.912, 7.206], [-2.07, 2.98, 7.26], [-6.22, 8.815, 7.302], [-2.08, 8.795, 7.337], [-8.308, 11.82, 9.264], [-10.384, 7.244, 9.207], [-8.332, 5.862, 9.316], [0.039, 5.965, 9.382], [-2.036, 1.418, 9.354], [-4.163, 5.776, 9.467], [-6.222, 7.172, 9.352], [-2.119, 7.21, 9.459], [-10.429, 8.906, 11.169], [-8.247, 10.45, 11.285], [-1.889, 3.112, 11.373], [-8.433, 4.606, 11.44], [0.095, 4.805, 11.517], [-2.222, 8.891, 11.508], [-6.381, 8.524, 11.605], [-4.172, 4.533, 11.658], [-7.877, 6.54, 13.132], [-8.014, 11.838, 13.324], [-10.13, 7.467, 13.415], [-1.357, 1.74, 13.619], [-4.073, 2.399, 14.076], [-2.786, 8.005, 13.999], [1.765, 4.522, 14.175], [-5.052, 6.221, 14.48], [-5.578, 10.35, 14.396], [-8.19, 10.57, 14.876], [-7.482, 5.833, 14.944], [-4.117, 4.061, 15.992], [0.667, 6.678, 16.004], [-8.183, 8.217, 16.154], [0.583, 3.473, 16.183], [-5.339, 8.238, 16.221], [1.419, 2.553, 16.592], [-0.471, 0.824, 16.483], [-6.911, 3.927, 16.532], [-1.487, 5.07, 16.543], [-4.322, 4.96, 16.91], [-5.422, 9.258, 16.983], [1.087, 6.027, 17.015], [-10.448, 7.452, 17.215], [-2.038, 7.082, 18.156], [-7.259, 5.645, 18.417], [-8.304, 10.021, 18.3], [-1.21, 2.724, 18.323], [-3.802, 2.563, 18.42], [-4.827, 6.897, 18.581], [-9.959, 5.5, 18.697], [1.409, 4.074, 18.737], [-2.314, 8.063, 18.941], [-7.472, 6.646, 19.177], [-8.507, 11.078, 18.979], [-1.28, 3.767, 19.076], [-4.222, 4.483, 20.181], [-5.257, 8.958, 20.335], [-10.44, 7.414, 20.553], [0.948, 6.145, 20.326], [-1.714, 5.794, 20.686], [-6.894, 4.124, 20.755], [-7.975, 8.665, 20.775], [-0.7, 1.364, 20.688], [-4.421, 5.46, 20.985], [-5.484, 9.919, 21.156], [-10.683, 8.497, 21.191], [0.718, 7.15, 21.092], [-2.212, 7.744, 22.452], [-7.371, 6.105, 22.476], [-8.405, 10.662, 22.34], [-1.129, 3.324, 22.369], [-3.869, 3.186, 22.839], [-4.899, 7.491, 22.745], [-10.09, 5.884, 22.957], [1.33, 4.704, 22.796], [-2.375, 8.724, 23.272], [-7.661, 7.128, 23.189], [3.843, 5.752, 23.137], [-1.372, 4.36, 23.085]]}}, {"contact_face": "(001)", "contact_strains_percent": [5.1, -0.5], "area_angstrom2": 98.1, "formula": "C48Al28As56In28La27", "electron_barrier_eV": 0.33, "hole_barrier_eV": 1.03, "interface_energy_J_per_m2": 0.39, "rough_electron_barriers_at_the_semiconductors_upper_and_lower_faces_from_the_field_in_its_middle_eV": [0.19, 0.48], "k_mesh": [4, 2, 1], "largest_force_eV_per_angstrom": 0.047, "relaxation_settled": true, "thickest_mixed_layer_angstrom": 0.2, "contact_atoms": 75, "contact_atoms_over_3.6_angstrom_from_the_semiconductors": 44, "structure_from_the_learned_potential": {"lattice_angstrom": [[8.311, 0.0, 0.0], [0.0, 11.803, 0.0], [4.074, 0.9, 42.912]], "species": ["C", "C", "C", "C", "C", "C", "C", "C", "C", "C", "C", "C", "C", "C", "C", "C", "La", "La", "La", "La", "La", "La", "C", "C", "La", "In", "As", "As", "In", "In", "In", "As", "As", "Al", "Al", "As", "As", "As", "Al", "As", "Al", "As", "As", "As", "As", "In", "In", "In", "In", "Al", "Al", "Al", "Al", "As", "As", "As", "As", "As", "As", "As", "As", "In", "In", "In", "In", "Al", "As", "Al", "As", "Al", "As", "Al", "As", "As", "As", "As", "As", "In", "In", "In", "In", "Al", "As", "Al", "As", "Al", "As", "Al", "As", "As", "As", "As", "As", "In", "In", "In", "In", "Al", "As", "Al", "As", "Al", "As", "Al", "As", "As", "As", "As", "As", "In", "In", "In", "In", "Al", "Al", "Al", "Al", "As", "As", "As", "As", "In", "In", "In", "In", "As", "As", "As", "As", "As", "As", "Al", "Al", "As", "As", "La", "La", "Al", "Al", "C", "C", "C", "C", "La", "La", "La", "La", "La", "La", "C", "C", "C", "C", "C", "C", "C", "C", "C", "C", "C", "C", "C", "C", "La", "La", "La", "La", "La", "La", "C", "C", "C", "C", "C", "C", "C", "C", "C", "C", "C", "C", "La", "La", "La", "La", "La", "La"], "cartesian_positions_angstrom": [[4.057, 8.329, -19.207], [8.215, 8.323, -19.164], [0.179, 4.334, -19.235], [4.325, 4.346, -19.217], [4.331, 0.528, -18.958], [0.185, 0.522, -18.931], [5.762, 10.02, -17.029], [6.724, 10.837, -16.937], [2.535, 10.808, -16.933], [6.703, 5.892, -17.031], [1.575, 9.978, -16.937], [5.74, 6.718, -16.988], [6.54, 2.412, -16.937], [2.4, 2.441, -16.924], [2.56, 5.898, -16.813], [1.559, 6.712, -16.76], [0.296, 4.272, -16.681], [4.521, 4.327, -16.632], [3.862, 8.414, -16.569], [4.503, 0.526, -16.376], [0.357, 0.517, -16.332], [7.946, 8.359, -16.478], [6.563, 2.372, -15.65], [2.408, 2.381, -15.64], [2.199, 6.195, -14.128], [1.876, 9.317, -13.821], [7.974, 10.679, -13.715], [4.067, 10.753, -13.696], [5.953, 8.81, -13.762], [6.386, 2.78, -13.471], [2.26, 2.856, -13.44], [0.055, 4.478, -13.408], [4.388, 4.5, -13.386], [8.268, 11.674, -11.509], [4.134, 11.711, -11.471], [6.264, 7.333, -11.503], [2.12, 7.378, -11.487], [2.05, 1.239, -11.439], [8.328, 5.963, -11.351], [6.225, 1.267, -11.401], [4.247, 5.943, -11.308], [0.007, 10.453, -9.362], [4.191, 10.45, -9.354], [8.317, 4.558, -9.336], [4.138, 4.532, -9.314], [2.057, 2.924, -9.382], [6.234, 2.962, -9.361], [6.257, 8.835, -9.357], [2.097, 8.886, -9.306], [0.005, 11.803, -7.274], [4.165, 11.805, -7.272], [8.307, 5.902, -7.253], [4.154, 5.9, -7.25], [2.082, 1.345, -7.286], [6.242, 1.352, -7.289], [6.232, 7.242, -7.277], [2.077, 7.241, -7.273], [8.311, 10.455, -5.194], [8.311, 4.554, -5.194], [4.156, 10.455, -5.194], [4.156, 4.554, -5.194], [6.233, 8.852, -5.194], [6.233, 2.951, -5.194], [2.078, 8.852, -5.194], [2.078, 2.951, -5.194], [8.311, 0.0, -3.117], [6.233, 7.249, -3.117], [8.311, 5.901, -3.117], [6.233, 1.348, -3.117], [4.156, 0.0, -3.117], [2.078, 7.249, -3.117], [4.156, 5.901, -3.117], [2.078, 1.348, -3.117], [8.311, 10.455, -1.039], [8.311, 4.554, -1.039], [4.156, 10.455, -1.039], [4.156, 4.554, -1.039], [6.233, 8.852, -1.039], [6.233, 2.951, -1.039], [2.078, 8.852, -1.039], [2.078, 2.951, -1.039], [8.311, 0.0, 1.039], [6.233, 7.249, 1.039], [8.311, 5.901, 1.039], [6.233, 1.348, 1.039], [4.156, 0.0, 1.039], [2.078, 7.249, 1.039], [4.156, 5.901, 1.039], [2.078, 1.348, 1.039], [8.311, 10.455, 3.117], [8.311, 4.554, 3.117], [4.156, 10.455, 3.117], [4.156, 4.554, 3.117], [6.233, 8.852, 3.117], [6.233, 2.951, 3.117], [2.078, 8.852, 3.117], [2.078, 2.951, 3.117], [8.311, 0.0, 5.194], [6.233, 7.249, 5.194], [8.311, 5.901, 5.194], [6.233, 1.348, 5.194], [4.156, 0.0, 5.194], [2.078, 7.249, 5.194], [4.156, 5.901, 5.194], [2.078, 1.348, 5.194], [4.153, 10.464, 7.275], [-0.003, 10.464, 7.275], [-0.003, 4.549, 7.294], [4.152, 4.548, 7.294], [6.231, 8.87, 7.237], [2.075, 8.871, 7.236], [2.072, 2.945, 7.273], [6.228, 2.945, 7.273], [4.156, 5.91, 9.362], [0.001, 5.909, 9.363], [8.296, 11.797, 9.349], [4.14, 11.797, 9.349], [2.077, 7.236, 9.296], [6.233, 7.236, 9.299], [2.063, 1.344, 9.382], [6.218, 1.344, 9.382], [2.056, 8.924, 11.241], [6.212, 8.922, 11.244], [2.084, 3.0, 11.399], [6.239, 3.001, 11.397], [4.158, 4.602, 11.47], [0.003, 4.602, 11.473], [4.138, 10.567, 11.487], [8.294, 10.567, 11.486], [2.031, 7.26, 13.535], [6.186, 7.258, 13.549], [4.099, 5.8, 13.649], [8.254, 5.798, 13.655], [2.216, 2.078, 13.807], [6.37, 2.083, 13.806], [4.14, 9.372, 14.158], [8.293, 9.371, 14.156], [0.142, 0.941, 14.409], [4.302, 0.942, 14.417], [8.217, 5.251, 15.58], [4.064, 5.252, 15.574], [0.14, 1.478, 16.287], [4.297, 1.48, 16.296], [2.112, 3.289, 16.67], [6.269, 3.29, 16.671], [1.838, 7.154, 16.699], [5.997, 7.158, 16.727], [6.478, 11.359, 16.823], [2.323, 11.36, 16.813], [8.214, 5.17, 16.867], [4.062, 5.167, 16.86], [3.706, 8.788, 16.85], [7.86, 8.792, 16.85], [4.644, 9.672, 16.9], [0.49, 9.674, 16.886], [0.103, 1.497, 17.569], [4.26, 1.496, 17.578], [2.084, 3.391, 19.316], [6.329, 11.175, 19.362], [6.241, 3.392, 19.321], [6.174, 7.202, 19.291], [2.015, 7.198, 19.242], [2.175, 11.175, 19.347], [4.192, 9.209, 19.817], [4.125, 5.283, 19.807], [4.187, 1.351, 20.085], [0.036, 9.206, 19.796], [-0.03, 5.284, 19.812], [0.031, 1.349, 20.074], [6.238, 7.252, 20.575], [6.23, 3.295, 20.6], [6.224, 11.189, 20.641], [2.092, 7.259, 20.525], [2.074, 3.292, 20.595], [2.074, 11.188, 20.626], [4.162, 9.214, 22.481], [4.152, 5.282, 22.395], [4.127, 1.34, 22.711], [0.004, 9.207, 22.437], [0.0, 5.283, 22.412], [-0.024, 1.338, 22.684], [2.033, 11.194, 23.199], [2.066, 7.229, 23.104], [2.164, 3.326, 23.241], [6.186, 11.196, 23.214], [6.214, 7.225, 23.172], [6.323, 3.329, 23.242]]}, "structure_relaxed_in_r2scan": {"lattice_angstrom": [[8.311, 0.0, 0.0], [0.0, 11.803, 0.0], [4.132, 0.929, 42.911]], "species": ["C", "C", "C", "C", "C", "C", "C", "C", "C", "C", "C", "C", "C", "C", "C", "C", "La", "La", "La", "La", "La", "La", "C", "C", "La", "In", "As", "As", "In", "In", "In", "As", "As", "Al", "Al", "As", "As", "As", "Al", "As", "Al", "As", "As", "As", "As", "In", "In", "In", "In", "Al", "Al", "Al", "Al", "As", "As", "As", "As", "As", "As", "As", "As", "In", "In", "In", "In", "Al", "As", "Al", "As", "Al", "As", "Al", "As", "As", "As", "As", "As", "In", "In", "In", "In", "Al", "As", "Al", "As", "Al", "As", "Al", "As", "As", "As", "As", "As", "In", "In", "In", "In", "Al", "As", "Al", "As", "Al", "As", "Al", "As", "As", "As", "As", "As", "In", "In", "In", "In", "Al", "Al", "Al", "Al", "As", "As", "As", "As", "In", "In", "In", "In", "As", "As", "As", "As", "As", "As", "Al", "Al", "As", "As", "La", "La", "Al", "Al", "C", "C", "C", "C", "La", "La", "La", "La", "La", "La", "C", "C", "C", "C", "C", "C", "C", "C", "C", "C", "C", "C", "C", "C", "La", "La", "La", "La", "La", "La", "C", "C", "C", "C", "C", "C", "C", "C", "C", "C", "C", "C", "La", "La", "La", "La", "La", "La"], "cartesian_positions_angstrom": [[4.03, 8.298, -19.255], [8.204, 8.3, -19.195], [0.176, 4.291, -19.256], [4.323, 4.31, -19.244], [4.33, 0.527, -18.994], [0.207, 0.526, -18.973], [5.756, 9.978, -16.987], [6.73, 10.784, -16.965], [2.544, 10.757, -16.928], [6.699, 5.864, -17.056], [1.571, 9.944, -16.925], [5.74, 6.693, -17.03], [6.524, 2.379, -16.974], [2.393, 2.398, -16.92], [2.57, 5.884, -16.843], [1.539, 6.658, -16.792], [0.274, 4.246, -16.719], [4.518, 4.316, -16.672], [3.857, 8.374, -16.649], [4.496, 0.489, -16.44], [0.342, 0.478, -16.408], [7.946, 8.316, -16.533], [6.574, 2.386, -15.688], [2.395, 2.413, -15.64], [2.218, 6.249, -14.161], [1.898, 9.407, -13.878], [7.955, 10.719, -13.707], [4.104, 10.829, -13.684], [5.925, 8.818, -13.811], [6.387, 2.807, -13.507], [2.25, 2.88, -13.43], [0.067, 4.514, -13.414], [4.369, 4.508, -13.374], [8.251, 11.704, -11.51], [4.133, 11.76, -11.468], [6.271, 7.322, -11.519], [2.132, 7.366, -11.473], [2.034, 1.268, -11.423], [8.342, 5.957, -11.35], [6.223, 1.313, -11.401], [4.249, 5.931, -11.3], [-0.001, 10.456, -9.362], [4.195, 10.459, -9.354], [8.316, 4.57, -9.316], [4.138, 4.536, -9.29], [2.053, 2.939, -9.379], [6.237, 2.975, -9.363], [6.256, 8.827, -9.391], [2.099, 8.9, -9.337], [0.006, 11.803, -7.281], [4.168, 11.807, -7.279], [8.308, 5.92, -7.253], [4.154, 5.915, -7.25], [2.084, 1.352, -7.282], [6.244, 1.359, -7.284], [6.23, 7.262, -7.275], [2.078, 7.265, -7.28], [8.311, 10.455, -5.194], [8.311, 4.554, -5.194], [4.156, 10.455, -5.194], [4.156, 4.554, -5.194], [6.233, 8.852, -5.194], [6.233, 2.951, -5.194], [2.078, 8.852, -5.194], [2.078, 2.951, -5.194], [8.311, 0.0, -3.117], [6.233, 7.249, -3.117], [8.311, 5.901, -3.117], [6.233, 1.348, -3.117], [4.156, 0.0, -3.117], [2.078, 7.249, -3.117], [4.156, 5.901, -3.117], [2.078, 1.348, -3.117], [8.311, 10.455, -1.039], [8.311, 4.554, -1.039], [4.156, 10.455, -1.039], [4.156, 4.554, -1.039], [6.233, 8.852, -1.039], [6.233, 2.951, -1.039], [2.078, 8.852, -1.039], [2.078, 2.951, -1.039], [8.311, 0.0, 1.039], [6.233, 7.249, 1.039], [8.311, 5.901, 1.039], [6.233, 1.348, 1.039], [4.156, 0.0, 1.039], [2.078, 7.249, 1.039], [4.156, 5.901, 1.039], [2.078, 1.348, 1.039], [8.311, 10.455, 3.117], [8.311, 4.554, 3.117], [4.156, 10.455, 3.117], [4.156, 4.554, 3.117], [6.233, 8.852, 3.117], [6.233, 2.951, 3.117], [2.078, 8.852, 3.117], [2.078, 2.951, 3.117], [8.311, 0.0, 5.194], [6.233, 7.249, 5.194], [8.311, 5.901, 5.194], [6.233, 1.348, 5.194], [4.156, 0.0, 5.194], [2.078, 7.249, 5.194], [4.156, 5.901, 5.194], [2.078, 1.348, 5.194], [4.151, 10.464, 7.273], [-0.005, 10.463, 7.272], [-0.008, 4.548, 7.298], [4.148, 4.547, 7.297], [6.229, 8.869, 7.244], [2.074, 8.869, 7.243], [2.069, 2.941, 7.283], [6.225, 2.941, 7.283], [4.154, 5.894, 9.39], [-0.002, 5.894, 9.394], [8.291, 11.795, 9.359], [4.133, 11.795, 9.36], [2.074, 7.224, 9.287], [6.23, 7.225, 9.29], [2.056, 1.349, 9.383], [6.213, 1.346, 9.382], [2.04, 8.902, 11.241], [6.192, 8.907, 11.242], [2.079, 2.998, 11.421], [6.238, 2.998, 11.416], [4.154, 4.604, 11.499], [-0.003, 4.608, 11.507], [4.119, 10.548, 11.485], [8.278, 10.545, 11.482], [2.018, 7.244, 13.486], [6.172, 7.252, 13.49], [4.087, 5.775, 13.726], [8.234, 5.771, 13.745], [2.21, 2.083, 13.817], [6.364, 2.111, 13.823], [4.122, 9.344, 14.198], [8.275, 9.344, 14.194], [0.131, 0.908, 14.363], [4.302, 0.905, 14.372], [8.197, 5.27, 15.672], [4.052, 5.264, 15.656], [0.138, 1.478, 16.252], [4.297, 1.482, 16.262], [2.069, 3.35, 16.681], [6.248, 3.338, 16.697], [1.842, 7.17, 16.706], [6.017, 7.163, 16.727], [6.489, 11.346, 16.866], [2.332, 11.348, 16.853], [8.21, 5.193, 16.975], [4.071, 5.184, 16.953], [3.712, 8.801, 16.859], [7.862, 8.81, 16.854], [4.657, 9.679, 16.884], [0.504, 9.684, 16.863], [0.104, 1.497, 17.53], [4.254, 1.505, 17.538], [2.076, 3.376, 19.288], [6.34, 11.164, 19.355], [6.24, 3.377, 19.304], [6.146, 7.214, 19.292], [1.992, 7.197, 19.225], [2.186, 11.178, 19.339], [4.201, 9.248, 19.826], [4.091, 5.286, 19.767], [4.198, 1.33, 20.083], [0.066, 9.239, 19.794], [-0.054, 5.282, 19.756], [0.044, 1.325, 20.067], [6.254, 7.254, 20.572], [6.255, 3.301, 20.589], [6.244, 11.185, 20.645], [2.109, 7.273, 20.508], [2.102, 3.292, 20.571], [2.106, 11.204, 20.631], [4.163, 9.217, 22.438], [4.164, 5.302, 22.373], [4.18, 1.353, 22.667], [0.011, 9.224, 22.38], [0.026, 5.305, 22.385], [0.026, 1.348, 22.644], [2.058, 11.204, 23.153], [2.078, 7.248, 23.057], [2.226, 3.321, 23.22], [6.209, 11.214, 23.168], [6.228, 7.228, 23.176], [6.376, 3.315, 23.216]]}}], "notes_on_the_results": {"notes": ["in 2 of its 4 cells the two crystals have mixed, so the interface isn't abrupt: the barrier there is that of the mixed layer found, and not of the contact's own crystal and face, and the interface energy includes the heat of that reaction, as far as this thin cell and short search let it go", "the search could add or remove atoms at the chemical potentials given, as if from a reservoir, and the interface energy includes what that gained; had the two crystals been their only source, with pure elements left over or the alloy's proportions shifted, the same cells would give 0.37 J/m², or less if those elements reacted in turn"]}, "run_times": ["structure search with the learned potential PET-MAD, 6 runs (84 to 187 atoms): 520 to 1,301 s each on 16 vCPUs (AMD EPYC, Intel Xeon).", "r²SCAN relaxation in our DFT code, 4 runs (84 to 187 atoms): 130 to 367 s each on 16 vCPUs (AMD EPYC, Intel Xeon).", "r²SCAN single point in our DFT code (84 atoms): 178 s on 16 vCPUs (AMD EPYC).", "r²SCAN single point in our DFT code, 2 runs (129 to 178 atoms): 88 to 166 s each on 16 vCPUs (AMD EPYC).", "r²SCAN single point in our DFT code (187 atoms): 121 s on 60 vCPUs (Intel Xeon)."]}